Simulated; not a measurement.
{"formula": "Hg2GeO4", "space_group": "Fddd", "property": "lattice thermal conductivity", "of": {"temperature_K": 300}, "method": {"name": "the phonons' Boltzmann equation with three-phonon, four-phonon and isotope scattering, and wave-like tunnelling between branches, on forces from r²SCAN+rVV10", "program": "The DFT code, phono3py 4.13 and FourPhonon 1.3, with our own scripts for the force constants", "known_error": "In our test of r²SCAN near 300 K on 44 crystals that are bonded in three dimensions, it lay typically 13% above single crystals' measured values and 50% above polycrystals', and one in ten was off by a factor of 2."}, "notes": ["The conductivity is a mean over directions, for the perfect lattice as it is at 0 K, whether or not that survives to this temperature.", "The force constants were fitted to the forces in 100 randomly displaced supercells, with Born charges found by perturbation theory with r²SCAN.", "The strongest bonds set the cubic forces' share, which says little of a loosely held atom.", "The carriers' medians are weighted by the heat that each mode carries, and that of the free path needn't be the product of the other two. These medians follow whichever modes still carry the heat, so more scattering can raise them.", "The carriers' speed along a direction is only its part that way, and the figures that name no direction are of the mean.", "Branches are counted from the lowest at each wavevector.", "The phonons' mesh has 700 wavevectors, and a listed mode's share of the heat is that of all its equivalent wavevectors together. The modes nearest Γ also stand for the longer waves that the mesh misses, so their shares, and those of the lowest frequencies, depend on the mesh. The four-phonon rates are sampled at random, so the lifetime and share of a mode that is scattered mostly that way can be far off.", "Tunnelling between branches is in the conductivity, and is left out of the shares of the heat and of the medians.", "Wavevectors q are in the reciprocal axes of the conventional cell.", "The values leave out spin–orbit coupling.", "The remaining notes are on the crystal's structure and ground state.", "The gap in r²SCAN+rVV10 is typically 20 to 30% too narrow, by our tests."], "caution": "The crystal's structure or ground state is in some doubt; see the notes after the results.", "values": {"conductivity_W_per_m_K": 3.0, "conductivity_by_axis_W_per_m_K": {"a": 2.5, "b": 1.5, "c": 5.1}, "isotopically_pure_conductivity_W_per_m_K": 3.0, "conductivity_in_100_nm_grains_W_per_m_K": 2.3, "conductivity_by_axis_within_one_100_nm_grain_W_per_m_K": {"a": 1.9, "b": 1.1, "c": 3.9}, "frequency_below_which_heat_is_carried_in_100_nm_grains_cm-1": {"50%": 51, "90%": 152}, "percent_of_heat_by_the_lowest_three_branches_in_100_nm_grains": 51, "lattice_thermal_diffusivity_mm2_per_s": 1.3, "isochoric_heat_capacity_MJ_per_m3_K": 2.31, "heat_carriers": {"median_free_path_nm": 16, "median_speed_km_per_s": 1.7, "median_lifetime_ps": 10, "percent_of_heat_capacity_that_carries_half_the_heat": 2.0}, "heat_carriers_along_the_best_direction": {"median_speed_km_per_s": 1.7, "median_lifetime_ps": 9.2, "percent_of_heat_capacity_that_carries_half_the_heat": 1.5}, "heat_carriers_along_the_worst_direction": {"median_speed_km_per_s": 1.0, "median_lifetime_ps": 15, "percent_of_heat_capacity_that_carries_half_the_heat": 0.43}, "frequency_below_which_heat_is_carried_cm-1": {"50%": 39, "90%": 120}, "percent_of_heat_by_frequency_cm-1": {"0 to 50": 61, "50 to 100": 24, "100 to 150": 7, "150 to 200": 2, "200 to 250": 1, "250 to 300": 1, "over 300": 4}, "percent_of_heat_by_branch": {"1": 18, "2": 21, "3": 24, "4": 4, "5": 3, "6": 2, "7 to 42": 29}, "modes_that_carry_the_most_heat": [{"branch": 3, "at": "q = (0, 1/5, 1/5)", "equivalent_wavevectors": 4, "frequency_cm-1": 34, "speed_km_per_s": 5.0, "lifetime_ps": 30, "percent_of_heat": 4.9}, {"branch": 3, "at": "q = (0, 0, 1/5)", "equivalent_wavevectors": 2, "frequency_cm-1": 33, "speed_km_per_s": 5.4, "lifetime_ps": 47, "percent_of_heat": 4.6}, {"branch": 3, "at": "q = (1/7, 0, 0)", "equivalent_wavevectors": 2, "frequency_cm-1": 26, "speed_km_per_s": 3.4, "lifetime_ps": 38, "percent_of_heat": 1.9}, {"branch": 3, "at": "q = (1/7, 1/5, 1/5)", "equivalent_wavevectors": 8, "frequency_cm-1": 40, "speed_km_per_s": 3.2, "lifetime_ps": 14, "percent_of_heat": 1.7}, {"branch": 3, "at": "q = (0, 1/5, 0)", "equivalent_wavevectors": 2, "frequency_cm-1": 16, "speed_km_per_s": 2.6, "lifetime_ps": 60, "percent_of_heat": 1.5}, {"branch": 3, "at": "q = (1/7, 1/5, 0)", "equivalent_wavevectors": 4, "frequency_cm-1": 29, "speed_km_per_s": 2.8, "lifetime_ps": 26, "percent_of_heat": 1.4}, {"branch": 2, "at": "q = (0, 0, 1/5)", "equivalent_wavevectors": 2, "frequency_cm-1": 12, "speed_km_per_s": 1.9, "lifetime_ps": 120, "percent_of_heat": 1.4}, {"branch": 3, "at": "q = (1/7, 0, 1/5)", "equivalent_wavevectors": 4, "frequency_cm-1": 40, "speed_km_per_s": 3.5, "lifetime_ps": 16, "percent_of_heat": 1.4}], "heat_capacity_weighted_anharmonic_linewidth_percent_of_frequency": 3.4, "cubic_forces_at_classical_thermal_displacements_percent_of_harmonic": 18, "four_phonon_percent_of_heat_carrying_phonons_scattering": 15, "tunnelling_percent_of_conductivity": 9}, "structure": {"origin_choice": 2, "cell": {"a": 6.639, "b": 10.483, "c": 11.529}, "sites": [["Hg", "16f", 0.125, 0.4512, 0.125], ["Ge", "8a", 0.125, 0.125, 0.125], ["O", "32h", 0.0187, 0.268, 0.4584]], "relaxed_in": "r²SCAN+rVV10", "starting_structure": "a measured one from the Crystallography Open Database"}, "ground_state": {"method": "r²SCAN+rVV10", "program": "dft", "energy_above_hull_meV_per_atom": 18, "magnetic_order": "none"}, "notes_on_the_results": {"notes": ["The conductivity would be 17% higher without four-phonon scattering, and 2% higher in the relaxation-time approximation.", "Our own correction for the longest sound waves, which phono3py's mesh samples poorly, gives 10% of the conductivity.", "The grains' walls are taken to scatter every phonon. The conductivity in grains includes 0.29 W/(m K) of tunnelling, which was calculated again with the walls' scattering added to the modes' widths. The values by axis within one grain include tunnelling.", "Tunnelling isn't calculated again for the mean values without four-phonon scattering and with one isotope of each element, but is held at 0.28 W/(m K).", "By the fitted force constants, the lowest optical mode at Γ is 50 cm⁻¹, with 78% of its kinetic energy on Hg and 14% on Ge; and the lowest mode of the waves that double the cell, at the zone-boundary point q = (0, 1, 0), is 30 cm⁻¹, with 79% of its kinetic energy on Hg and 12% on Ge. Under 40 cm⁻¹ the fit can be off by tens of cm⁻¹, and can hide a weak instability. A mode can be low because its atoms are heavy, so these shares needn't show which atom is held most loosely.", "A separate calculation of its harmonic spectrum, by frozen waves, found no imaginary mode at its own wavevectors.", "The remaining notes are on the crystal's structure and ground state.", "Learned potentials relaxed some other structures of this formula and put them higher, and DFT didn't calculate them, so one may still be lower."]}, "run_times": {"this_property": ["Drawing of randomly displaced supercells: 2 s on 4 vCPUs (AMD EPYC).", "r²SCAN+rVV10 single point, 104 runs: from 8 s (42 atoms, 9 k-points) to 37 s (70 atoms, 12 k-points) on 16 vCPUs, summing to 28 min.", "r²SCAN DFPT permittivity and Born charges with their ground state (14 atoms, 5×5×5 k-mesh, further k-points of its own for the field's response): 54 s on 16 vCPUs (AMD EPYC).", "phono3py and FourPhonon, phonon Boltzmann transport with three-phonon scattering and randomly sampled four-phonon processes, after a fit of force constants to given forces (14 atoms, 700 three-phonon q-points): 4.2 min on 16 vCPUs (Intel Xeon).", "Together these used 8.7 vCPU-hours."]}}